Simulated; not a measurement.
{"formula": "La3Pd3Cu", "space_group": "C2/m", "property": "plasma frequency and Fermi velocity", "method": {"name": "r²SCAN", "program": "The DFT code and BoltzTraP2 26.3.1", "known_error": "In our tests on 28 metals, its plasma frequencies missed the measured ones by 13% in the median and were mostly too high, most of all in the magnets Fe and FeSn, at 1.7 and 2.6 times the measured."}, "notes": ["BoltzTraP2 interpolated the bands from 12194 irreducible k-points. The sums over the Fermi surface are at 300 K, without spin–orbit coupling. The plasma frequency is Drude's, unscreened. All electrons are taken to have one mean free path λ, which isn't calculated. Correlations that make electrons heavier are left out."], "structure": {"cell": {"a": 11.12, "b": 4.148, "c": 15.575, "beta": 110.83}, "sites": [["La", "4i", 0.0645, 0, 0.4005], ["La", "4i", 0.0971, 0, 0.9216], ["La", "4i", 0.2486, 0, 0.2296], ["Pd", "4i", 0.3747, 0, 0.4436], ["Pd", "4i", 0.3739, 0, 0.9237], ["Pd", "4i", 0.4697, 0, 0.7668], ["Cu", "4i", 0.2505, 0, 0.6244]], "relaxed_in": "r²SCAN", "starting_structure": "a calculated one from the Alexandria database"}, "values": {"plasma_frequency_eV": 3.08, "rms_fermi_velocity_1e5_m_per_s": 3.4, "resistivity_times_mean_free_path_1e-16_ohm_m2": 19.0, "lowest_plasma_frequency_eV": 2.65, "highest_plasma_frequency_eV": 3.32, "resistivity_times_mean_free_path_along_best_axis_1e-16_ohm_m2": 16.8, "resistivity_times_mean_free_path_along_worst_axis_1e-16_ohm_m2": 24.7}, "ground_state": {"method": "r²SCAN", "program": "dft", "energy_above_hull_meV_per_atom": 33, "magnetic_order": "none"}, "notes_on_the_results": {"notes": ["The plasma frequency is 3.32 eV at 18° from the normal to the ab plane, 3.22 along b and 2.65 at 18° from a, with a root mean square of 3.08. On their own k-mesh, these sums have 0.75 states per eV and atom at the Fermi level.", "The resistivity times λ is 16.8 × 10⁻¹⁶ Ω m² along b, 17.3 at 2° from [101] and 24.7 at 18° from [10−1], with a harmonic mean of 19.0."]}, "run_times": {"this_property": ["r²SCAN single point with band energies, 34 runs (14 atoms, 144 k-points): from 17 s (bands at 64 k-points) to 3.0 min (bands at 717 k-points) on 16 vCPUs, summing to 41 min.", "BoltzTraP2, band interpolation and Boltzmann transport, 4 runs (14 atoms): from 3 s (9 bands, 64 irreducible k-points) to 12 s (10 bands, 1,573 irreducible k-points) on 4 vCPUs (AMD EPYC), summing to 21 s.", "BoltzTraP2, band interpolation and Boltzmann transport, 2 runs (14 atoms, 10 bands): 42 s (3,979 irreducible k-points) and 6.8 min (12,194 irreducible k-points) on 32 vCPUs.", "Together these used 15 vCPU-hours."]}}